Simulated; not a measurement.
{"formula": "HfZrFeRh", "space_group": "F-43m", "property": "magnetic ground state among collinear orders", "method": {"name": "r²SCAN", "program": "dft", "known_error": "On metals of V to Ni other than oxides and halides in our tests, it told rightly whether a magnet has a net moment or is an antiferromagnet in 82 of 96, made strong magnets' net moments 14% too large on average, and gave moments to 13 of 22 that have no magnetic order. Its competing phases and elements may have used any of our builds. Put on one zero, their energies agreed within 0.13 meV per atom in nine of ten, but about one magnetic run in fifty ended in another state."}, "notes": ["The moments are spins alone, and a site's is that within a sphere whose radius is about 0.4 of its atom's shortest bond.", "The values with spin–orbit coupling rest on a further run, with no atom moved and the spins started along c. All the others leave it out.", "The polarisation is averaged over about 0.1 eV.", "Moments that are too large can reverse the polarisation's sign, as they do in iron.", "r²SCAN puts the magnetic metals Cr, Fe and Co too low in energy beside many of their compounds, so one that has been made can seem unstable, most of all where that element is among its competing phases.", "In our tests r²SCAN made most magnetic metals' net moments too large, a few by over half. A weak moment can be several times too large, and even a large one may not be real."], "caution": "Some of these results are doubtful; see the notes after them.", "values": {"magnetic_order": "ferromagnetic", "kind_of_order_is_decided_in_this_method": false, "net_moment_μB_per_formula_unit": 1.06, "magnetisation_T": 0.18, "site_moments_μB": {"Hf": -0.24, "Zr": -0.26, "Fe": 1.8, "Rh": 0.3}, "spin_polarisation_at_fermi_level_percent": 68, "with_spin_orbit": {"sizes_of_spin_moments_μB": {"Hf": 0.24, "Zr": 0.27, "Fe": 1.8, "Rh": 0.3}, "net_spin_moment_μB_per_formula_unit": 1.05}, "without_it_on_the_same_k_points": {"sizes_of_spin_moments_μB": {"Hf": 0.24, "Zr": 0.27, "Fe": 1.8, "Rh": 0.3}, "net_spin_moment_μB_per_formula_unit": 1.05}, "list_of_orders": [{"order": "spins opposed in 2/3 of the Fe–Fe pairs at 4.57 Å and none at 6.46 Å", "energy_meV_per_magnetic_atom": -3.3}, {"order": "parallel spins", "energy_meV_per_magnetic_atom": 0}, {"order": "spins opposed in 1/3 of the Fe–Fe pairs at 4.57 Å and 1/3 at 6.46 Å", "energy_meV_per_magnetic_atom": 55}, {"order": "spins opposed in 2/3 of the Fe–Fe pairs at 4.57 Å and 1/3 at 6.46 Å", "energy_meV_per_magnetic_atom": 68}]}, "structure": {"cell": {"a": 6.464}, "sites": [["Hf", "4a", 0, 0, 0], ["Zr", "4b", 0.5, 0.5, 0.5], ["Fe", "4c", 0.25, 0.25, 0.25], ["Rh", "4d", 0.75, 0.75, 0.75]], "relaxed_in": "r²SCAN", "starting_structure": "a calculated one from the Alexandria database"}, "ground_state": {"method": "r²SCAN", "program": "dft", "energy_above_hull_meV_per_atom": 79}, "notes_on_the_results": {"notes": ["By their coarse meshes of k-points, the list's energies can be several meV off.", "The magnetic order is undecided, since the lowest states are too close to rank with confidence. One of them has opposed spins and no net moment, and the values are for another. The opposed moments on Zr are too small to count in the order's name, and over 0.5 μB they would make it ferrimagnetic.", "This is the lowest state found from nine collinear starts. The list's distances and energies, per Fe, are from rougher runs with fewer k-points, on the structure relaxed from parallel spins. With the two compared states relaxed and with the full k-points, the best other state lies 2.1 meV per Fe higher. The list leaves out further states, from +150 up."]}}